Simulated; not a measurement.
{"formula": "YbVO4", "space_group": "I4_1/amd", "property": "a calculation that gave no result", "of": {"calculation": "harmonic phonons", "settings": {"functional": "r2SCAN", "listed": true}}, "method": {"name": "harmonic phonons, for the crystal as relaxed in r²SCAN", "program": "dft"}, "notes": ["The remaining notes are on the crystal's structure and ground state.", "r²SCAN binds trivalent Yb too weakly, by about 0.6 eV for each Yb atom beyond its usual error, and divalent YbCl₂ by 0.4, in our tests against measurement. It also puts Yb's filled 4f levels too high, which narrows the gap of a compound of divalent Yb or closes it.", "Beside the open 4f shell of trivalent Ce, Eu or Yb, the gap in r²SCAN usually opens at the 4f levels, and was 4 to 8 times too narrow in our tests on five oxides.", "r²SCAN can choose the wrong magnetic order, or give one to a crystal that really has none."], "caution": "Some of these results are doubtful; see the notes after them.", "structure": {"origin_choice": 2, "cell": {"a": 7.039, "c": 6.227}, "sites": [["Yb", "4a", 0, 0.75, 0.125], ["V", "4b", 0, 0.25, 0.375], ["O", "16h", 0, 0.0637, 0.1998]], "relaxed_in": "r²SCAN", "starting_structure": "a calculated one from the Materials Project"}, "ground_state": {"method": "r²SCAN", "program": "dft", "energy_above_hull_meV_per_atom": 0, "magnetic_order": "ferromagnetic", "kind_of_order_is_decided_in_this_method": false}, "notes_on_the_results": {"notes": ["The spectrum isn't settled, since shifts of the atoms by about 0.003 Å changed the energy or the moments by more than harmonic forces allow.", "The remaining notes are on the crystal's structure and ground state.", "The magnetic order is undecided, since no other order was obtained on this structure.", "The bands are those of the cell of 48 atoms that gives the energy. It is made of copies or near copies of a smaller one, of 12 atoms, but a fresh run in that ended 8.3 meV per atom higher, with a gap of 0.80 eV on its own k-mesh. Such a difference can come from another state of the electrons, from a slight distortion that is lost, or from the k-mesh.", "A further start on the same structure and k-points, with the DFT code's light search for a lower state, ended at the same energy. That search tries few states, and is no full test of this one's stability, so there may be a lower one, with other bands.", "No gap with spin–orbit coupling is given, since the r²SCAN runs with it weren't set up from these bands."]}, "run_times": {"this_calculation": ["r²SCAN single point (24 atoms, 256 k-points, spin-polarised): 4.1 min on 16 vCPUs (AMD EPYC).", "r²SCAN single point, 20 runs (24 atoms, 256 k-points, spin-polarised): 15 min to 2.0 h each on 32 vCPUs, summing to 14 h.", "r²SCAN single point, with its SCF unconverged, 38 runs (24 atoms, 256 k-points, spin-polarised): 18 to 49 min each on 16 vCPUs (AMD EPYC), summing to 20 h.", "Together these used 749 vCPU-hours."]}}